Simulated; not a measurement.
{"formula": "TaNb6In", "space_group": "Pm-3", "property": "orbital make-up of the electronic states", "method": {"name": "r²SCAN, with Löwdin's projections of the states", "program": "our DFT code", "known_error": "In our tests on 61 crystals, our DFT code and VASP agreed within 0.05 eV on a centre and 1 point on a share nine times in ten, but another choice of orbitals often changes a share by 10 to 60% of itself, and typically moves a centre by 0.1 eV, or by 0.3 for an early metal's d and 0.7 for a metal's p."}, "notes": ["Our DFT code projects the states on free atoms' orbitals, made orthogonal by Löwdin's method, and our own script averages over energy, so counts and shares are approximate.", "A shell's centre is the mean energy of the middle 80% of its filled states, over all its element's atoms, and its marks are the means around their 10% and 90% points. Its count includes its share of the bonds, so a formally empty shell has one too.", "Energies are from the Fermi level, and states are counted down to −17 eV. A shell may have gaps between its marks, so its centre is a mean and needn't be a level. Weight in a distant band can pull a mark far out, and the centre too.", "Densities of states are of both spins, and are converged to about 5%, except beside narrow peaks and in dips. Those at the Fermi level are averaged over about 0.1 eV, so beside a steep edge they take in its tail.", "The rest of the states lies in shells that aren't named, such as most elements' outer s, or in no orbital, as between the atoms. Most metals' empty p shells aren't projected on, so their neighbours' counts and shares take in part of that weight.", "These states are calculated without spin–orbit coupling, which would split In 5p and Ta 5d."], "structure": {"cell": {"a": 5.289}, "sites": [["Ta", "1a", 0, 0, 0], ["Nb", "6f", 0.2429, 0, 0.5], ["In", "1b", 0.5, 0.5, 0.5]], "relaxed_in": "r²SCAN", "starting_structure": "a calculated one from the Open Quantum Materials Database"}, "values": {"filled_shells": {"Ta 5d": {"electrons_per_atom": 3.8, "centre_eV": -1.77, "lower_mark_eV": -3.3, "upper_mark_eV": -0.4}, "Nb 4d": {"electrons_per_atom": 4.2, "centre_eV": -1.7, "lower_mark_eV": -3.5, "upper_mark_eV": -0.3}, "In 5s": {"electrons_per_atom": 1.0, "centre_eV": -6.45, "lower_mark_eV": -7.2, "upper_mark_eV": -3.4}, "In 5p": {"electrons_per_atom": 2.4, "centre_eV": -2.4, "lower_mark_eV": -4.2, "upper_mark_eV": -0.7}}, "states_at_the_fermi_level_per_eV_per_atom": 0.73, "mean_states_per_eV_per_atom_in_ranges_from_the_fermi_level": {"−1.5 to 0 eV": 1.21, "−0.3 to 0 eV": 1.17, "0 to 0.3 eV": 0.7, "0 to 1.5 eV": 0.67}, "shares_at_the_fermi_level_percent": {"Nb 4d": 78, "Ta 5d": 11, "In 5p": 2, "the rest": 9}, "states_at_the_fermi_level_per_eV_per_atom_of_its_element": {"Ta 5d": 0.62, "Nb 4d": 0.75, "In 5s": 0.014, "In 5p": 0.12}}, "ground_state": {"method": "r²SCAN", "program": "our DFT code", "energy_above_hull_meV_per_atom": 0, "magnetic_order": "none"}, "notes_on_the_results": {"notes": ["Within 1.5 eV of the Fermi level the density of states, per eV and atom and averaged over about 0.1 eV, is highest (1.47) at −0.35 eV. It stays above half of that from −2.33 to −0.03 eV, which reaches beyond those 1.5 eV. Within 1.5 eV of the Fermi level it is lowest (0.49) at +0.35 eV."]}, "run_times": {"this_property": ["Our DFT code, r²SCAN single point with density of states (8 atoms, 7×7×7 k-mesh, 13×13×13 k-mesh for the density of states): 22 s on 4 vCPUs (AMD EPYC)."]}}